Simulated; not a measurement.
{"formula": "Sb2Te3", "space_group": "R-3m", "property": "point defect", "of": {"defect": "Al on Sb's site"}, "method": {"name": "r²SCAN+rVV10 supercell at one k-point, searched from several starting structures in PBEsol, corrected for its size, and set against HSE06's band edges, with the energies of the states that are stable or nearly so from a larger supercell of 95 atoms", "program": "VASP 6.6.1, with our DFT code for the band edges and the permittivity, and pydefect 0.10.1 for the correction", "known_error": "This sort of defect wasn't checked systematically, but donors' levels deeper than 0.1 eV were 0.4 eV from measured ones on average, and anion vacancies' 0.6 eV; formation energies were 0.5 eV off for Schottky and Frenkel pairs, nearly all in halides, and a like calculation of neutral oxygen vacancies was 0.8 eV off; those tests had no larger supercell."}, "notes": ["Only the nearest neighbours are listed, so longer bonds may be left out.", "The remaining notes are on the crystal's structure and ground state.", "The ground state's two gaps alone don't show whether spin–orbit coupling has inverted the bands.", "Without spin–orbit coupling, a narrow gap in r²SCAN+rVV10 of a compound of Sb, Te, Hg or Tl can be too wide as well as too narrow.", "With spin–orbit coupling a gap in r²SCAN+rVV10 is usually too narrow, unless the bands are inverted, so it needn't be nearer the real one than the gap without."], "caution": "The crystal's structure or ground state is in some doubt; see the notes after the results.", "structure": {"cell": {"a": 4.284, "c": 30.999}, "sites": [["Sb", "6c", 0, 0, 0.3971], ["Te", "3a", 0, 0, 0], ["Te", "6c", 0, 0, 0.2148]], "relaxed_in": "r²SCAN+rVV10", "starting_structure": "a measured one from the Crystallography Open Database"}, "values": {"host_band_gap_eV": 0.43, "stable_charges": [0], "further_charges_may_be_stable": true, "transition_levels": [], "formation_energy_with_fermi_level_at_valence_band_top_eV": {"0": 0.25}, "formation_energy_with_fermi_level_in_mid_gap_eV": 0.25, "growth_for_these_energies": {"favours_the_defect": "most", "chemical_potentials_from_elements_at_0_K_eV": {"Al": -1.04, "Sb": -0.06}, "in_equilibrium_with": ["solid Al₂Te₃ from the Materials Project"]}}, "ground_state": {"method": "r²SCAN+rVV10", "program": "our DFT code", "energy_above_hull_meV_per_atom": 0, "magnetic_order": "none"}, "notes_on_the_results": {"notes": ["Charges from 0 to −2 were calculated, in a supercell of 50 atoms whose images lie 11.3 Å apart. There, at one mean-value k-point, away from Γ, VASP relaxed twelve defect structures with PBEsol, and then, with r²SCAN+rVV10, the best at each charge that the defect held. A relaxation stops, often at its first step in the second functional, once it is predicted to gain under 4 meV more in the first or 8 meV in the second, and that gain is counted. One that runs out of steps may have up to 50 meV left. The size correction (after Kumagai and Oba) uses a static permittivity of 26 to over 200 by axis, from our DFT code's perturbation theory with r²SCAN. That functional gives this crystal a direct gap of only 0.31 eV, so the permittivity is a rough one, from a coarse k-mesh that avoids the points of high symmetry.", "Aligned by the mean electrostatic potential, HSE06's valence-band top lies 0.12 eV below r²SCAN+rVV10's, and its conduction-band bottom 0.04 eV above r²SCAN+rVV10's, whose gap is 0.28 eV with the supercell's settings. These values leave out spin–orbit coupling, which narrows the ground state's gap by 0.20 eV. Unless it is said below, a deep level stays put while those edges move, so its depth changes by that edge's shift.", "With r²SCAN+rVV10, VASP also relaxed the states that are stable or nearly so in a larger supercell, of 95 atoms whose images lie 14.9 Å apart, and corrected them likewise. That changed their energies by −0.08 eV at 0. The results include those changes, while the structures and any other state's energy are the first cell's. Counting from the valence-band top, the first cell alone gave no level in the gap.", "The defect is neutral at every Fermi level, with no level in the gap.", "At a charge of 0, it has 6 Te at 2.80 to 2.93 Å, where Sb had 6 Te at 3.00 to 3.17 Å.", "No run was made at a positive charge, since the search stops where PBEsol shows no level of the defect's own for more holes, so such a state isn't ruled out.", "The remaining notes are on the crystal's structure and ground state.", "Learned potentials relaxed some other structures of this formula and put them higher, and DFT didn't calculate them, so one may still be lower."]}, "run_times": {"this_property": ["Our DFT code, r²SCAN single point, 2 runs (5 atoms): 3 s (64 k-points) and 5 s (338 k-points) on 4 vCPUs (AMD EPYC 9R45).", "Our DFT code, r²SCAN single point with band energies (5 atoms, 169 k-points, bands at 88 k-points): 3 s on 16 vCPUs (Intel Xeon).", "Our DFT code, r²SCAN single point with band energies, 4 runs (5 atoms): from 3 s (121 k-points, bands at 4 k-points) to 5 s (169 k-points, bands at 23 k-points) on 4 vCPUs, summing to 16 s.", "Our DFT code, HSE06 single point with band energies (5 atoms, 100 k-points, bands at 8 k-points): 64 s on 16 vCPUs (AMD EPYC).", "Our DFT code, r²SCAN DFPT permittivity and Born charges with their ground state (5 atoms, 50 k-points): 73 s on 4 vCPUs (AMD EPYC).", "Our DFT code, r²SCAN DFPT Γ-point phonons with their ground state (5 atoms, 50 k-points): 2.5 min on 4 vCPUs (AMD EPYC).", "pydefect, finite-size charge corrections, 3 runs: 2 to 3 s each on 4 vCPUs (AMD EPYC), summing to 7 s.", "Its runs, timed or not, include those on the perfect crystal, and any on an element, but not those behind its hull of competing phases."]}}